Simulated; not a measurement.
{"formula": "MgCuP", "space_group": "Pnma", "property": "point defect", "of": {"defect": "O on P's site"}, "method": {"name": "r²SCAN supercell at one k-point, searched from several starting structures in PBEsol, corrected for its size, and set against HSE06's band edges", "program": "VASP 6.6.1, with our DFT code for the band edges and the permittivity, and pydefect 0.10.1 for the correction", "known_error": "Twenty donors' levels were 0.15 eV from measured ones on average, but the seven deeper than 0.1 eV were 0.4 off and the worst 1.4; formation energies were 0.5 eV off for Schottky and Frenkel pairs, nearly all in halides, and a like calculation of neutral oxygen vacancies was 0.8 eV off."}, "notes": ["Charges from +1 to −1 were calculated, in a supercell of 48 atoms whose images lie 9.6 Å apart. There, at one mean-value k-point, away from Γ, VASP relaxed nine defect structures with PBEsol, and then, with r²SCAN, the best at each charge that the defect held. A relaxation stops, often at its first step in the second functional, once it is predicted to gain under 4 meV more in the first or 8 meV in the second, and that gain is counted. One that runs out of steps may have up to 50 meV left. The size correction (after Kumagai and Oba) uses a static permittivity of 20 to 23 by axis.", "Aligned by the mean electrostatic potential, HSE06's valence-band top lies 0.41 eV below r²SCAN's, and its conduction-band bottom 0.12 eV below r²SCAN's, whose gap is 0.21 eV with the supercell's settings. Unless it is said below, a deep level stays put while those edges move, so its depth changes by that edge's shift.", "O₂ is taken as no richer than at 1000 K and 1 bar, and all else is at 0 K."], "caution": "The crystal's structure or ground state is in some doubt; see the notes after the results.", "structure": {"cell": {"a": 6.494, "b": 3.824, "c": 7.089}, "sites": [["Mg", "4c", 0.0311, 0.25, 0.1802], ["Cu", "4c", 0.1253, 0.25, 0.5615], ["P", "4c", 0.2537, 0.25, 0.8785]], "relaxed_in": "r²SCAN", "starting_structure": "a calculated one from the Materials Project"}, "values": {"host_band_gap_eV": 0.49, "stable_charges": [1, 0, -1], "transition_levels": [{"charges": "+1/0", "above_valence_band_eV": 0.37, "below_conduction_band_eV": 0.12}, {"charges": "0/-1", "above_valence_band_eV": 0.45, "below_conduction_band_eV": 0.04}], "formation_energy_with_fermi_level_at_valence_band_top_eV": {"+1": 2.8, "0": 3.17, "-1": 3.62}, "formation_energy_with_fermi_level_in_mid_gap_eV": 3.05, "growth_for_these_energies": {"favours_the_defect": "most", "chemical_potentials_from_elements_at_0_K_eV": {"O": -4.78, "P": -0.37}, "in_equilibrium_with": ["elemental Cu", "solid MgO from the Materials Project"]}, "unpaired_electrons": {"+1": 0, "0": 1, "-1": 0}}, "ground_state": {"method": "r²SCAN", "program": "our DFT code", "energy_above_hull_meV_per_atom": 0, "magnetic_order": "none"}, "notes_on_the_results": {"notes": ["At a charge of +1, it has 3 Mg at 2.04 Å and 1 Cu at 2.34 Å, where P had 4 Cu at 2.40 to 2.45 Å and 5 Mg at 2.58 to 2.75 Å (of which 2 Mg are now 3.18 to 3.21 Å away and 3 Cu are now 2.98 to 3.44 Å away), and lies 0.7 Å off the site. At a charge of 0, with one unpaired electron and 36% of the atoms' spin on one O, three Cu and one P, it has 3 Mg at 2.01 Å and 1 Cu at 2.25 Å, where P had 4 Cu at 2.40 to 2.45 Å and 5 Mg at 2.58 to 2.75 Å (of which 2 Mg are now 3.16 to 3.19 Å away and 3 Cu are now 3.07 to 3.42 Å away), and lies 0.8 Å off the site. At a charge of −1, it has 4 Mg at 1.99 to 2.78 Å and 1 Cu at 2.16 Å, where P had 4 Cu at 2.40 to 2.45 Å and 5 Mg at 2.58 to 2.75 Å (of which 1 Mg is now 3.18 Å away and 3 Cu are now 3.11 to 3.39 Å away), and lies 0.9 Å off the site.", "The level (+1/0) lies inside r²SCAN's own valence band, and would leave the gap if it moved with that edge to HSE06's. The depth of the level (0/−1) is nearly all the valence-band top's move to HSE06's and the size correction, so it may in truth be shallow. The level (0/−1) lies so near the conduction-band bottom that the charge −1 may not be stable. The charge 0 is stable by only 0.04 eV, which is within this method's error, so it may not be stable at all. Only the nearest neighbours are listed, so longer bonds may be left out.", "The remaining notes are on the crystal's structure and ground state.", "In r²SCAN, a gap as narrow as this crystal's is often half the real one, or less."]}, "run_times": {"this_property": ["Our DFT code, r²SCAN single point (12 atoms, 54 k-points): 8 s on 4 vCPUs (AMD EPYC).", "Our DFT code, HSE06 single point with band energies (12 atoms, 108 k-points, bands at 3 k-points): 89 s on 16 vCPUs (AMD EPYC).", "Our DFT code, r²SCAN single point with band energies (12 atoms, 108 k-points, bands at 4 k-points): 9 s on 4 vCPUs (AMD EPYC).", "Our DFT code, r²SCAN DFPT Γ-point phonons, permittivity and Born charges with their ground state (12 atoms, 128 k-points, 432-point k-mesh for the density and further k-points of its own for the field's response): 1.9 min on 16 vCPUs (AMD EPYC).", "pydefect, finite-size charge corrections, 8 runs: 2 to 3 s each on 4 vCPUs (AMD EPYC), summing to 20 s.", "Its runs, timed or not, include those on the perfect crystal, and any on an element, but not those behind its hull of competing phases."]}}